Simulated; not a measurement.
{"step": "CH3C(O)CHC(CH2)O* → CH2C(O)CHC(CH2)O* + H*", "face": "Ru(0001)", "about": "Part of a network of reactions for the thermal atomic layer deposition of Ru on itself. The slab was cut from the crystal at rev-vdW-DF2's lattice (a = 2.711, c = 4.276 Å), and is 6.4 Å thick, with its lowest 50% of atoms held. In rev-vdW-DF2's tests of this slab with Cl, CO and an adatom, a finer k-mesh than the energies' moved an energy of adsorption by up to 0.01 eV (0.5%), a wider cell (where the site was the same) by 0.01 eV (0.6%), and more held layers by 0.07 eV (3.3%), where the percentages are of those energies' mean size.", "method": "Plane-wave PAW DFT in our DFT code. rev-vdW-DF2 made the structures and vibrations, from starts that learned potentials proposed, and r²SCAN+rVV10, optB88-vdW and RPBE are single points on those structures. optB88-vdW is close kin to rev-vdW-DF2, so their agreement shows little, and RPBE has no dispersion, so it binds large fragments too weakly. A star marks what is adsorbed. Each fragment is alone in its cell on a clean face, where a film that grows is crowded and rough. Energies are electronic, with no zero-point energy unless they say so. The slab is Ru64, with its lowest 32 atoms held, in a cell of 1.02 nm² by 25 Å, with a dipole correction. Its k-mesh is 2×2 shifted for structures and 3×3 shifted for energies, which are extrapolated from a Gaussian smearing of 0.2 eV. Each energy had a search for lower electronic states. rev-vdW-DF2's also tested for a magnet, and the other methods have spin only where it found one. Wavenumbers are with the slab held still, so by the reduced mass the stretch of a bond to one of its atoms is too low, by up to about half where that atom is much the lighter. Reactants and products are each at their lowest found, and apart, from runs that aren't among those timed here. Atoms count as bonded within 1.22 times the sum of their covalent radii plus 0.1 Å, and hollows of different stacking aren't told apart.", "search": "The learned potential PET-MAD began 18 scans and 40 guesses with the bonds half made, and refined the lowest, which it also tried at 24 other places. Another learned potential climbed from 32 copies of the lowest tops. DFT tried 2 of the lowest paths, and a lower one may exist. Moves between sites and conformers are taken to be faster than the step. One calculator jumped between all these structures, which is the likely cause of any warning on its trajectory's energy.", "known_errors": ["Against 15 barriers of small molecules on Ru, Rh, Ir and NiAl, derived from measurements (three are those of functionals that match molecular beams, one of them RPBE), the mean absolute error was 0.41 eV (46% of the mean size) in rev-vdW-DF2, 0.50 (55%) in r²SCAN+rVV10, 0.35 (39%) in optB88-vdW and 0.16 (18%) in RPBE. On average rev-vdW-DF2 put the 7 from the gas 0.56 eV (77%) too low, the 5 splittings on the surface 0.29 eV (31%) too low and the 3 recombinations 0.28 eV (22%) too high. In rev-vdW-DF2, 29 differences between them of over 0.2 eV (0.87 on average) were 58% off, and 86% had the right sign. So rev-vdW-DF2 missed our pass mark (0.2 eV and 25%, with differences under 50% off and 85% right in sign). RPBE met it. Trends between faces are barely tested. No measured case had a halogen, a precursor or a large ligand, or was on Mo or a silicide.", "A random 162 steps were searched again on PET-MAD alone, about three times as hard and from another seed. In rev-vdW-DF2 its top was over 0.1 eV lower (about 14% of a typical barrier) in 24, and that much higher in 11. Only 10 of the lower ones were converged saddles that lead to the products, and those were at most 0.5 eV lower.", "As a test of the program alone, VASP made r²SCAN+rVV10 single points on the same structures for 1099 steps of smaller fragments without spin. Its barriers differed from our DFT code's by a mean 0.004 eV (0.6% of their mean size), and by at most 0.03."], "outcome": "The top is a saddle that was converged on DFT's forces, with a negative curvature along its mode. DFT relaxations from its two sides gave the structures before and after it. Those could stop at 0.05 eV/Å, so either may be a shelf and no true minimum.", "top_above_the_reactants_eV": {"rev-vdW-DF2": 0.17, "r²SCAN+rVV10": 0.18, "optB88-vdW": 0.25, "RPBE": 0.27, "range": "0.10 eV, 46% of their mean size (0.08 eV without RPBE)"}, "reaction_energy_eV": {"rev-vdW-DF2": -0.6, "r²SCAN+rVV10": -0.65, "optB88-vdW": -0.53, "RPBE": -0.47, "range": "0.18 eV, 32% of their mean size (0.12 eV without RPBE)", "signs": "agree"}, "rates": {"about": "By transition-state theory, at kT/h over the highest in free energy of the top and the two sides, with no tunnelling, diffusion or count of equivalent paths. Where two fragments meet, a constant is per site, and is to be multiplied by both coverages. The adsorbate's atoms vibrate harmonically on a rigid slab, with imaginary modes and those under 50 cm⁻¹ raised to that, which understates the entropy of what is loosely bound.", "°C": [200, 300, 400], "forward": {"rev-vdW-DF2_zero_point_change_to_the_top_eV": -0.12, "rev-vdW-DF2_prefactor_over_the_top_at_300_°C_per_s": "3.0e+12", "log10_rate_constant_per_s": {"rev-vdW-DF2": [11.9, 12.1, 12.2], "r²SCAN+rVV10": [11.8, 12.0, 12.1], "optB88-vdW": [11.0, 11.3, 11.5], "RPBE": [10.9, 11.2, 11.4], "range": [1.0, 0.9, 0.8], "range_without_RPBE": [0.9, 0.8, 0.7]}}, "backward": {"rev-vdW-DF2_zero_point_change_to_the_top_eV": -0.02, "rev-vdW-DF2_prefactor_over_the_top_at_300_°C_per_s": "1.6e+13", "log10_rate_constant_per_s": {"rev-vdW-DF2": [5.1, 6.6, 7.6], "r²SCAN+rVV10": [4.5, 6.1, 7.2], "optB88-vdW": [5.0, 6.5, 7.5], "RPBE": [5.4, 6.9, 7.8], "range": [0.9, 0.8, 0.6], "range_without_RPBE": [0.6, 0.5, 0.4]}}}, "in_rev-vdW-DF2": {"apart": {"CH3C(O)CHC(CH2)O*": "C to 1 Ru (×2); O to 1 Ru (×2)", "CH2C(O)CHC(CH2)O*": "C to 1 Ru (×3); O to 1 Ru (×2)", "H*": "H to 3 Ru"}, "along_the_path": {"before": {"eV_against_the_top_on_the_structures_mesh": -0.08, "parting_C9–H12_Å": 1.19, "bonded": "C to 1 Ru (×3); O to 1 Ru (×2); H to 1 Ru"}, "top": {"eV_against_the_top_on_the_structures_mesh": 0.0, "parting_C9–H12_Å": 1.44, "bonded": "C to 1 Ru (×4); O to 1 Ru (×2); H to 1 Ru"}, "after": {"eV_against_the_top_on_the_structures_mesh": -0.5, "parting_C9–H12_Å": 2.32, "bonded": "C to 1 Ru (×3); O to 1 Ru (×2); H to 3 Ru"}}, "at_the_top": {"bonds_to_the_slab_Å": {"C1–Ru(s)": [2.19], "O5–Ru(s)": [2.05], "C6–Ru(s)": [2.15], "C8–Ru(s)": [2.5], "C9–Ru(s)": [2.31], "H12–Ru(s)": [1.71], "O13–Ru(s)": [2.06]}, "own_bonds_Å": {"C1–C4": 1.45, "C4–O5": 1.32, "C4–C6": 1.46, "C6–C8": 1.47, "C8–C9": 1.46, "C8–O13": 1.33}, "bader_charge_e": -1.03, "bader_charges_e": {"C1": -0.16, "C4": 0.62, "O5": -1.06, "C6": -0.14, "C8": 0.6, "C9": -0.12, "O13": -1.04}, "work_function_eV": {"clean": 5.3, "with_it": 4.74}, "d_band_centre_of_the_bonded_atoms_when_clean_eV": -1.46, "largest_move_of_a_slab_atom_Å": 0.09, "wavenumbers_cm-1": "803i 110 132 135 238 273 306 333 345 380 396 412 453 490 590 624 650 693 772 851 884 905 918 986 1074 1097 1146 1241 1252 1297 1352 1378 1406 1694 2989 2998 3036 3071 3083", "structure_Å": "C1 0.00 0.00 2.22; H2 0.82 -0.60 2.63; H3 -0.06 1.01 2.65; C4 -1.28 -0.67 2.12; O5 -2.38 0.06 2.06; C6 -1.37 -2.13 2.11; H7 -0.52 -2.68 2.55; C8 -2.63 -2.89 2.09; C9 -3.94 -2.31 2.39; H10 -4.61 -3.05 2.82; H11 -3.90 -1.36 2.93; H12 -4.90 -1.79 1.44; O13 -2.52 -4.21 2.07; Ru(s) 0.18 0.16 0.04; Ru(s) -2.56 0.20 0.02; Ru(s) -1.17 -2.19 -0.02; Ru(s) -3.94 -2.20 0.08; Ru(s) -2.55 -4.54 0.04"}}, "run_times": ["a search for a fragment's poses with the learned potential PET-MAD (77 atoms): 224 s on 16 vCPUs (AMD EPYC).", "a search for a step's saddles with the learned potential PET-MAD (77 atoms): 573 s on 16 vCPUs (AMD EPYC).", "rev-vdW-DF2 search for a saddle and its ends in our DFT code, with the learned potential PET-MAD choosing the steps (77 atoms): 374 s on 16 vCPUs (AMD EPYC).", "rev-vdW-DF2 relaxation of a slab in our DFT code (64 atoms): 29 s on 16 vCPUs (AMD EPYC).", "rev-vdW-DF2 single point on a slab in our DFT code, with a search for lower electronic states, 3 runs (64 to 77 atoms): 18 to 363 s each on 16 vCPUs (AMD EPYC).", "r²SCAN+rVV10 single point on a slab in our DFT code, with a search for lower electronic states, 2 runs (64 to 77 atoms): 115 to 164 s each on 16 vCPUs (AMD EPYC).", "optB88-vdW single point on a slab in our DFT code, with a search for lower electronic states, 2 runs (64 to 77 atoms): 35 to 53 s each on 16 vCPUs (AMD EPYC).", "RPBE single point on a slab in our DFT code, with a search for lower electronic states, 2 runs (64 to 77 atoms): 31 to 39 s each on 16 vCPUs (AMD EPYC).", "searches for saddles and their ends with a learned potential, and not DFT (77 atoms): 13 s on one shared H100.", "rev-vdW-DF2 force constants of an adsorbate by finite differences in our DFT code, 3 runs (77 atoms): 318 to 545 s each on 16 vCPUs (AMD EPYC)."]}